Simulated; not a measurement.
{"formula": "KNpN2", "space_group": "C2/m", "property": "orbital make-up of the electronic states", "method": {"name": "r²SCAN, with Löwdin's projections of the states", "program": "our DFT code", "known_error": "In our tests on 61 crystals, our DFT code and VASP agreed within 0.05 eV on a centre and 1 point on a share nine times in ten, but another choice of orbitals often changes a share by 10 to 60% of itself, and typically moves a centre by 0.1 eV, or by 0.3 for an early metal's d and 0.7 for a metal's p."}, "notes": ["Our DFT code projects the states on free atoms' orbitals, made orthogonal by Löwdin's method, and our own script averages over energy, so counts and shares are approximate.", "A shell's centre is the mean energy of the middle 80% of its filled states, over all its element's atoms, and its marks are the means around their 10% and 90% points. Its count includes its share of the bonds, so a formally empty shell has one too.", "What a shell has below the lowest energy that is counted, as in the 2s bands of N, O and F, is left out, so its count can be short.", "Energies are from the valence-band top, and states are counted down to −12 eV, or −17 for K 3p. A shell may have gaps between its marks, so its centre is a mean and needn't be a level. Weight in a distant band can pull a mark far out, and the centre too.", "In reality the 5f states of Np are much changed by spin–orbit coupling and by correlation, which are left out, so their figures are only a rough guide.", "The shares of the highest filled and the lowest empty state are means over any states that are degenerate with them. Those within 0.3 eV can differ, since a flatter band nearby can outweigh that state.", "The rest of the states lies in shells that aren't named, such as most elements' outer s, or in no orbital, as between the atoms. Most metals' empty p shells aren't projected on, so their neighbours' counts and shares take in part of that weight.", "The d shell of Np is wide enough to take in part of the neighbours' states, so its weight in the filled states can be too high.", "The remaining notes are on the crystal's structure and ground state.", "A partly filled 5f shell has several states in r²SCAN, and a calculation can end in one that is up to 0.1 eV per atom above the lowest, with another gap and another ranking of the magnetic orders. An order of the 5f electrons can distort a crystal far more here than it really does: in our tests it strained a cubic one by 3.5%.", "The ground state's moments on neptunium are the spins alone, without the orbital moments that spin–orbit coupling brings. The real moments on neptunium, and their order, may be quite different, or they may vanish.", "r²SCAN puts the filled 5f levels of neptunium too high and the empty ones too low, so the real gap may be much wider than r²SCAN's.", "With spin–orbit coupling a gap in r²SCAN is usually too narrow, so it needn't be nearer the real one than the gap without.", "r²SCAN can choose the wrong magnetic order, or give one to a crystal that really has none."], "caution": "The crystal's structure or ground state is in some doubt; see the notes after the results.", "structure": {"cell": {"a": 5.885, "b": 3.75, "c": 6.518, "beta": 102.9}, "sites": [["K", "2a", 0, 0, 0], ["Np", "2d", 0, 0.5, 0.5], ["N", "4i", 0.2616, 0, 0.6701]], "relaxed_in": "r²SCAN", "starting_structure": "a calculated one, made by putting other elements into a structure from the Materials Project or the Crystallography Open Database and relaxing it with the learned potential PET-OMat"}, "values": {"filled_shells": {"K 3p": {"electrons_per_atom": 6.0, "centre_eV": -14.71, "lower_mark_eV": -15.1, "upper_mark_eV": -14.3}, "Np 6d": {"electrons_per_atom": 1.8, "centre_eV": -3.25, "lower_mark_eV": -5.7, "upper_mark_eV": -2.1}, "Np 5f": {"electrons_per_atom": 4.0, "centre_eV": -0.96, "lower_mark_eV": -2.8, "upper_mark_eV": 0.0}, "N 2p": {"electrons_per_atom": 3.8, "centre_eV": -2.71, "lower_mark_eV": -3.9, "upper_mark_eV": -1.6}}, "shares_within_0.3_eV_of_the_valence_band_top_percent": {"Np 5f": 93, "N 2p": 5, "Np 6d": 1, "the rest": 1}, "shares_within_0.3_eV_of_the_conduction_band_bottom_percent": {"Np 5f": 79, "Np 6d": 15, "N 2p": 2, "the rest": 4}, "shares_of_the_highest_filled_state_percent": {"Np 5f": 91, "N 2p": 8, "the rest": 1}, "shares_of_the_lowest_empty_state_percent": {"Np 5f": 80, "Np 6d": 16, "N 2p": 1, "the rest": 3}}, "ground_state": {"method": "r²SCAN", "program": "our DFT code", "energy_above_hull_meV_per_atom": 0, "magnetic_order": "antiferromagnetic", "kind_of_order_is_decided_in_this_method": false}, "notes_on_the_results": {"notes": ["The highest energy at which K 3p holds most of the states is −14.40 eV, with no empty range between that and the next filled states.", "The remaining notes are on the crystal's structure and ground state.", "The crystal's relaxation began in space group R-3m with 4 atoms in the primitive cell, and didn't keep that symmetry.", "The pattern of the opposed spins is in doubt, since the order that was lowest in rougher runs seems to lack a change of structure by which the ground state gained.", "Against the structure on which the magnetic orders were first compared, the lowest one's relaxation strains the crystal by up to 6.4% and shifts atoms by up to 0.24 Å."]}, "run_times": {"this_property": ["Our DFT code, r²SCAN single point with density of states (8 atoms, 245 k-points, 2,560-point k-mesh for the density of states, spin-polarised): 2.5 min on 16 vCPUs (Intel Xeon)."]}}